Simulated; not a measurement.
{"material": "amorphous SiO₂/largely crystalline HfO₂ with an oxide layer of 50% Al and 50% Ra", "family": "dipole layers between amorphous silica and largely crystalline hafnia", "design": {"dopant": "Ra", "codopant": "Al", "share": 50}, "added_cations_1e14_per_cm2": {"Al": 3.63, "Ra": 3.63}, "method": "Learned potentials made this structure. NEP89 quenched the two films, and PET-MAD relaxed them, and then, with every mass set to 25 u, melted the middle of the stack at 5000 K, held it at 3200 K for 4.5 ps, cooled it to 1400 K in 9 ps and then to 100 K, and relaxed it. r²SCAN at 500 eV (PAW, Γ point, dipole correction) then relaxed it for up to 12 steps, towards 0.12 eV/Å. Atoms tagged 0 stayed where the potentials put them, and those tagged 2 moved as one body. The undoped stacks' and crystalline oxides' values were calculated beforehand in the DFT code, with the same PAW files. A threshold shift is the vacuum step of a blank, which is the same stack with a layer of HfO₂, less this stack's.", "check_against_measurements": "This method missed its check: for six elements, differences between mean shifts were 0.32 V off, where 0.25 was allowed and predicting no change gives 0.44. That supports a large change's direction, and not its size. The other quantities are unchecked. Measured with Al alone, in other stacks: +40 mV for each 10¹⁴/cm² (Suarez-Segovia et al., IEEE Electron Device Letters), and +0.12 V for 0.56 nm of its oxide (Zheng et al., IEEE Transactions on Electron Devices, 2022). No measured shift was compared for Ra.", "limits": "There is no silicon channel, gate metal or fixed charge, and the layer was put at the interface by hand. The potentials have no explicit long-range electrostatics. PET-MAD's energies favour large dipoles more than r²SCAN's do, so it probably exaggerates differences between layers. The slab's free faces can set its gap. The melt's height is fixed by an assumed volume for each oxide, which the added thickness mostly repeats.", "note": "This is one small glass. Its step scatters from glass to glass by 0.6 to 1.2 V, depending on the layer, so only the mean of many is a prediction. A state's shares are as the DFT code divides it among the atoms, and another division would give other shares.", "zero_of_the_shifts": "The blank only adds HfO₂ to HfO₂, which should shift nothing, yet its vacuum step lies 0.26 ± 0.05 V from that of the stack with no layer, for an unknown cause. So the zero of these shifts is unsure by about that much, and those from the blank were mostly more negative than the measured ones.", "threshold_shift_of_all_cells_V": {"mean": -0.494, "standard_error": 0.077, "cells": 127, "mean_from_the_stack_with_no_layer": -0.227}, "r2SCAN": {"vacuum_step_hafnia_less_silica_eV": -0.808, "slab_gap_eV": 4.034, "highest_filled_state_shares": {"O": 0.94, "Si": 0.0, "Hf": 0.05, "Ra": 0.01, "Al": 0.0}, "lowest_empty_state_shares": {"O": 0.62, "Si": 0.03, "Hf": 0.11, "Ra": 0.2, "Al": 0.05}, "threshold_shift_V": -0.785, "largest_force_left_eV_per_angstrom": 0.092, "dopants": {"Al": {"effective_coordination_number": 4.13, "oxygen_bond_angstrom": 1.793, "share_of_its_oxygens_on_Si": 0.14, "share_of_its_oxygens_on_Hf": 0.71}, "Ra": {"effective_coordination_number": 5.67, "oxygen_bond_angstrom": 2.805, "share_of_its_oxygens_on_Si": 0.0, "share_of_its_oxygens_on_Hf": 0.95}}, "Si_O_Si_bridges": 47, "oxygens_on_one_Si": 3, "O_O_bonds": 0}, "structure_from_the_learned_potentials": {"cell_angstrom": [10.5, 10.5, 29.0], "elements": "O O O Si O O Si O O Si Si Si O O Si Si O Si O Si O Si Si Si O O Si O Si O O O Si Si O O Si O O Si O O Si O O O O O O O O O O Si O Si Si O O Si O O O O O O O O Si O O O O O O O Hf Hf Hf Hf Hf Hf O Hf O Hf O O O O Hf O Hf O O O Hf O O Hf O O O O O O Hf Hf O O O O Hf Hf O O O O O O O O O O Hf O O O O O Hf Hf Hf Hf O Hf O Hf O O O O O Hf O O O O O O Ra Al Al Ra Al O O Ra O O Al Ra", "tags": "100100001000001110111101111100100010100001000010111100110001100001110101211222212111111212221122221122111111212121212111212221212211222212121221111111111111111111", "positions_angstrom": [[1.506, 10.484, 12.506], [1.394, 6.51, 7.27], [8.62, 4.161, 5.013], [0.491, 6.832, 10.906], [8.257, 10.079, 8.553], [5.277, 7.773, 5.485], [3.845, 8.242, 6.053], [9.301, 0.424, 6.451], [5.134, 8.361, 9.991], [4.896, 7.31, 8.763], [1.675, 0.043, 8.639], [8.517, 4.153, 8.141], [9.757, 8.275, 7.184], [2.667, 0.768, 7.602], [8.428, 9.901, 10.176], [6.954, 2.1, 10.791], [5.592, 2.247, 11.754], [6.628, 7.547, 6.339], [4.216, 6.003, 9.485], [2.812, 0.256, 11.629], [4.011, 2.33, 9.732], [7.565, 7.491, 12.169], [4.367, 3.67, 6.056], [4.756, 8.337, 11.574], [10.003, 10.126, 10.573], [9.679, 6.199, 11.504], [8.675, 4.871, 11.29], [0.736, 8.163, 11.82], [2.022, 5.938, 5.888], [6.277, 7.185, 7.906], [6.061, 8.116, 12.504], [3.202, 4.806, 5.921], [3.911, 0.792, 6.591], [8.727, 9.536, 7.102], [6.566, 2.443, 9.281], [3.847, 7.892, 7.657], [0.227, 9.691, 11.953], [3.892, 2.138, 5.633], [4.679, 3.568, 7.645], [0.535, 7.675, 7.991], [0.061, 2.708, 6.182], [9.594, 4.03, 12.42], [7.195, 4.681, 5.683], [7.486, 8.92, 6.271], [1.434, 8.998, 8.235], [0.747, 5.16, 5.171], [9.674, 10.06, 13.148], [3.81, 9.864, 5.81], [0.049, 7.193, 9.414], [7.603, 0.637, 10.891], [0.25, 7.961, 15.192], [3.11, 1.797, 12.085], [7.202, 4.192, 7.221], [10.064, 4.243, 5.833], [7.89, 4.549, 14.562], [3.415, 5.796, 10.902], [5.148, 2.332, 8.574], [7.341, 6.294, 5.622], [0.371, 0.977, 8.437], [4.104, 2.76, 11.274], [2.358, 0.088, 10.099], [2.702, 7.331, 5.298], [9.688, 4.899, 7.284], [8.979, 2.593, 8.258], [5.714, 4.137, 5.205], [1.807, 5.873, 10.819], [3.867, 4.339, 11.521], [8.564, 4.803, 9.625], [9.943, 1.676, 7.306], [3.836, 7.029, 11.867], [5.21, 1.019, 7.587], [4.03, 9.739, 11.957], [9.963, 0.807, 23.987], [4.482, 4.328, 18.278], [10.202, 1.741, 19.835], [1.214, 3.2, 21.971], [2.966, 4.617, 22.452], [1.213, 1.954, 23.559], [8.219, 7.199, 23.562], [9.848, 4.161, 14.355], [6.466, 4.618, 22.452], [8.51, 2.778, 19.905], [1.694, 9.53, 18.243], [8.024, 8.302, 19.811], [10.033, 4.348, 20.287], [3.144, 0.419, 18.732], [8.369, 6.551, 18.836], [8.225, 8.448, 21.98], [8.647, 3.724, 18.167], [1.215, 5.728, 22.172], [9.966, 9.863, 22.465], [1.217, 8.449, 21.979], [1.302, 2.957, 19.77], [1.116, 5.12, 14.343], [9.969, 8.495, 23.941], [2.965, 8.497, 23.935], [8.215, 1.952, 23.557], [2.963, 3.25, 23.927], [10.023, 2.212, 14.859], [6.281, 5.627, 18.768], [9.964, 3.248, 23.932], [4.714, 0.479, 22.168], [9.894, 9.164, 20.139], [7.479, 9.259, 18.126], [6.393, 9.699, 20.371], [2.933, 4.394, 20.299], [4.676, 8.24, 19.845], [2.819, 5.789, 18.501], [4.717, 5.732, 22.164], [7.562, 1.345, 18.914], [6.462, 3.248, 23.923], [2.957, 7.146, 20.03], [2.963, 9.865, 22.461], [6.701, 3.567, 13.37], [2.97, 6.054, 23.98], [5.018, 1.532, 18.629], [8.217, 0.475, 22.173], [10.028, 5.444, 16.288], [7.616, 3.419, 11.401], [2.962, 1.807, 20.233], [2.964, 0.809, 23.983], [7.491, 1.842, 13.869], [1.212, 0.477, 22.174], [4.712, 3.205, 21.968], [6.464, 9.866, 22.46], [6.35, 7.115, 20.216], [6.466, 6.055, 23.979], [7.357, 5.857, 11.883], [8.22, 3.2, 21.971], [8.217, 5.728, 22.168], [1.301, 8.401, 19.827], [4.544, 3.09, 19.876], [4.713, 1.955, 23.553], [4.718, 7.201, 23.558], [9.965, 6.053, 23.984], [9.966, 4.615, 22.456], [6.682, 5.44, 16.915], [1.216, 7.2, 23.563], [4.72, 6.866, 18.274], [6.468, 8.497, 23.932], [3.038, 9.651, 20.375], [4.716, 8.454, 21.976], [6.462, 0.808, 23.981], [9.929, 5.317, 18.295], [4.776, 9.618, 18.302], [1.307, 4.299, 18.248], [8.311, 7.725, 13.591], [0.786, 6.798, 18.774], [2.421, 6.157, 16.557], [5.137, 3.547, 14.464], [10.055, 0.28, 17.55], [8.94, 0.937, 14.237], [0.926, 6.402, 15.601], [6.496, 7.692, 15.922], [6.309, 0.08, 18.796], [8.027, 8.483, 10.908], [8.647, 10.068, 15.349], [6.74, 2.884, 16.589], [1.925, 1.768, 17.89], [6.465, 4.039, 20.155], [9.459, 8.763, 14.428], [2.753, 3.489, 15.65]]}, "structure_after_r2SCAN": {"cell_angstrom": [10.5, 10.5, 29.0], "elements": "O O O Si O O Si O O Si Si Si O O Si Si O Si O Si O Si Si Si O O Si O Si O O O Si Si O O Si O O Si O O Si O O O O O O O O O O Si O Si Si O O Si O O O O O O O O Si O O O O O O O Hf Hf Hf Hf Hf Hf O Hf O Hf O O O O Hf O Hf O O O Hf O O Hf O O O O O O Hf Hf O O O O Hf Hf O O O O O O O O O O Hf O O O O O Hf Hf Hf Hf O Hf O Hf O O O O O Hf O O O O O O Ra Al Al Ra Al O O Ra O O Al Ra", "tags": "100100001000001110111101111100100010100001000010111100110001100001110101211222212111111212221122221122111111212121212111212221212211222212121221111111111111111111", "positions_angstrom": [[1.455, 10.404, 12.539], [1.394, 6.51, 7.27], [8.62, 4.161, 5.013], [0.488, 6.74, 10.875], [8.257, 10.079, 8.553], [5.277, 7.773, 5.485], [3.845, 8.242, 6.053], [9.301, 0.424, 6.451], [5.084, 8.375, 9.982], [4.896, 7.31, 8.763], [1.675, 0.043, 8.639], [8.517, 4.153, 8.141], [9.757, 8.275, 7.184], [2.667, 0.768, 7.602], [8.424, 9.896, 10.188], [6.901, 2.082, 10.792], [5.507, 2.069, 11.718], [6.628, 7.547, 6.339], [4.252, 5.981, 9.461], [2.736, 0.219, 11.642], [3.985, 2.292, 9.696], [7.498, 7.502, 12.163], [4.367, 3.67, 6.056], [4.713, 8.324, 11.57], [9.983, 10.102, 10.644], [9.74, 6.022, 11.475], [8.57, 4.835, 11.348], [0.722, 8.071, 11.795], [2.022, 5.938, 5.888], [6.277, 7.185, 7.906], [6.018, 8.16, 12.496], [3.202, 4.806, 5.921], [3.911, 0.792, 6.591], [8.727, 9.536, 7.102], [6.559, 2.455, 9.279], [3.847, 7.892, 7.657], [0.181, 9.578, 12.014], [3.892, 2.138, 5.633], [4.679, 3.568, 7.645], [0.535, 7.675, 7.991], [0.061, 2.708, 6.182], [9.367, 3.98, 12.571], [7.195, 4.681, 5.683], [7.486, 8.92, 6.271], [1.434, 8.998, 8.235], [0.747, 5.16, 5.171], [9.662, 9.844, 13.253], [3.81, 9.864, 5.81], [0.031, 7.166, 9.398], [7.602, 0.647, 10.861], [0.192, 7.67, 15.24], [3.013, 1.772, 12.042], [7.202, 4.192, 7.221], [10.064, 4.243, 5.833], [7.691, 4.146, 14.746], [3.438, 5.751, 10.867], [5.148, 2.332, 8.574], [7.341, 6.294, 5.622], [0.371, 0.977, 8.437], [4.053, 2.695, 11.25], [2.322, 0.056, 10.104], [2.702, 7.331, 5.298], [9.688, 4.899, 7.284], [8.979, 2.593, 8.258], [5.714, 4.137, 5.205], [1.837, 5.833, 10.73], [3.88, 4.286, 11.466], [8.512, 4.704, 9.656], [9.943, 1.676, 7.306], [3.84, 6.978, 11.849], [5.21, 1.019, 7.587], [3.952, 9.7, 11.975], [9.831, 0.571, 24.168], [4.406, 4.117, 18.426], [10.046, 1.57, 19.971], [1.082, 2.965, 22.152], [2.835, 4.382, 22.634], [1.082, 1.719, 23.74], [8.088, 6.964, 23.743], [9.684, 3.936, 14.504], [6.334, 4.383, 22.633], [8.358, 2.614, 20.071], [1.578, 9.326, 18.438], [7.916, 8.118, 19.993], [9.907, 4.141, 20.458], [3.014, 0.217, 18.934], [8.31, 6.389, 19.073], [8.093, 8.213, 22.161], [8.371, 3.657, 18.387], [1.084, 5.492, 22.353], [9.835, 9.628, 22.646], [1.086, 8.214, 22.16], [1.168, 2.737, 19.93], [0.986, 4.828, 14.485], [9.838, 8.26, 24.123], [2.833, 8.262, 24.116], [8.083, 1.717, 23.738], [2.832, 3.014, 24.108], [9.885, 1.974, 14.944], [6.211, 5.469, 18.904], [9.832, 3.013, 24.114], [4.583, 0.244, 22.35], [9.775, 8.967, 20.335], [7.364, 9.093, 18.32], [6.253, 9.515, 20.554], [2.816, 4.19, 20.462], [4.541, 8.03, 20.014], [2.693, 5.583, 18.66], [4.585, 5.496, 22.345], [7.431, 1.181, 19.058], [6.331, 3.013, 24.104], [2.823, 6.939, 20.199], [2.832, 9.63, 22.642], [6.576, 3.134, 13.515], [2.838, 5.819, 24.162], [4.896, 1.321, 18.845], [8.086, 0.24, 22.354], [9.909, 5.189, 16.43], [7.424, 3.426, 11.483], [2.836, 1.606, 20.43], [2.833, 0.574, 24.164], [7.368, 1.411, 13.916], [1.081, 0.242, 22.355], [4.581, 2.97, 22.15], [6.333, 9.631, 22.642], [6.23, 6.931, 20.366], [6.335, 5.82, 24.161], [7.316, 5.927, 11.752], [8.089, 2.964, 22.152], [8.086, 5.493, 22.35], [1.17, 8.189, 19.992], [4.426, 2.904, 20.052], [4.582, 1.72, 23.734], [4.586, 6.966, 23.74], [9.834, 5.818, 24.166], [9.835, 4.38, 22.638], [6.589, 5.512, 17.053], [1.085, 6.965, 23.744], [4.58, 6.665, 18.464], [6.336, 8.262, 24.114], [2.921, 9.437, 20.562], [4.584, 8.218, 22.158], [6.331, 0.573, 24.162], [9.804, 5.123, 18.446], [4.663, 9.416, 18.444], [1.165, 4.089, 18.42], [8.251, 7.581, 13.58], [0.676, 6.593, 18.927], [2.286, 5.907, 16.714], [4.962, 3.124, 14.514], [9.861, 0.068, 17.733], [8.857, 0.641, 14.36], [0.823, 6.118, 15.718], [6.143, 7.817, 16.172], [6.19, -0.099, 18.991], [8.006, 8.487, 10.908], [8.589, 9.769, 15.459], [6.495, 2.79, 16.802], [1.801, 1.563, 18.1], [6.325, 3.858, 20.361], [9.399, 8.498, 14.512], [2.589, 3.208, 15.849]]}, "run_times": ["melt and quench of 2 cells with the learned potential PET-MAD, 64 runs (162 atoms): 1,942 to 4,843 s each on 4 vCPUs (AMD EPYC, Intel Xeon).", "r²SCAN relaxation, 128 runs (162 atoms): 213 to 3,487 s each on 16 vCPUs (AMD EPYC, Intel Xeon).", "HSE06 single point, 4 runs (162 atoms): 489 to 642 s each on 16 vCPUs (AMD EPYC)."]}